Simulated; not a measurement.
{"formula": "CaTiTeO6", "space_group": "P312", "property": "lattice thermal conductivity", "of": {"temperature_K": 600}, "method": {"name": "the phonons' Boltzmann equation with three-phonon, four-phonon and isotope scattering, and wave-like tunnelling between branches, on forces from r²SCAN", "program": "The DFT code, phono3py 4.13 and FourPhonon 1.3, with our own scripts for the force constants", "known_error": "In our test of r²SCAN near 300 K on 44 crystals that are bonded in three dimensions, it lay typically 13% above single crystals' measured values and 50% above polycrystals', and one in ten was off by a factor of 2."}, "notes": ["The crystal is taken as perfectly ordered, and any mixing of its elements on one kind of site, as in a solid solution, would usually lower the conductivity, and greatly if their masses differ widely.", "The conductivity is a mean over directions, for the perfect lattice as it is at 0 K, whether or not that survives to this temperature.", "The force constants were fitted to the forces in 158 randomly displaced supercells, with Born charges found by perturbation theory with r²SCAN.", "The strongest bonds set the cubic forces' share, which says little of a loosely held atom.", "The carriers' medians are weighted by the heat that each mode carries, and that of the free path needn't be the product of the other two. These medians follow whichever modes still carry the heat, so more scattering can raise them.", "Branches are counted from the lowest at each wavevector.", "The phonons' mesh has 1,331 wavevectors, and a listed mode's share of the heat is that of all its equivalent wavevectors together. The modes nearest Γ also stand for the longer waves that the mesh misses, so their shares, and those of the lowest frequencies, depend on the mesh.", "Tunnelling between branches is in the conductivity, and is left out of the shares of the heat and of the medians.", "Wavevectors q are in the reciprocal axes of the conventional cell.", "The values leave out spin–orbit coupling.", "The remaining notes are on the crystal's structure and ground state.", "In a wide-gap oxide of Ti, V, Nb, Ta, Mo or W, the gap in r²SCAN is typically 0 to 15% below the measured edge of absorption, by our tests."], "values": {"conductivity_W_per_m_K": 3.6, "conductivity_by_axis_W_per_m_K": {"a": 4.2, "b": 4.2, "c": 2.3}, "isotopically_pure_conductivity_W_per_m_K": 3.6, "conductivity_in_100_nm_grains_W_per_m_K": 2.9, "conductivity_by_axis_within_one_100_nm_grain_W_per_m_K": {"a": 3.4, "b": 3.4, "c": 1.9}, "frequency_below_which_heat_is_carried_in_100_nm_grains_cm-1": {"50%": 87, "90%": 246}, "percent_of_heat_by_the_lowest_three_branches_in_100_nm_grains": 72, "lattice_thermal_diffusivity_mm2_per_s": 1.2, "isochoric_heat_capacity_MJ_per_m3_K": 2.95, "heat_carriers": {"median_free_path_nm": 13, "median_speed_km_per_s": 3.1, "median_lifetime_ps": 3.9, "percent_of_heat_capacity_that_carries_half_the_heat": 1.1}, "frequency_below_which_heat_is_carried_cm-1": {"50%": 78, "90%": 214}, "percent_of_heat_by_frequency_cm-1": {"0 to 50": 21, "50 to 100": 47, "100 to 150": 15, "150 to 200": 6, "200 to 250": 3, "250 to 300": 1, "300 to 350": 3, "over 350": 4}, "percent_of_heat_by_branch": {"1": 23, "2": 24, "3": 29, "4": 9, "5": 1, "6": 2, "7 to 27": 11}, "modes_that_carry_the_most_heat": [{"branch": 3, "at": "q = (1/11, 0, 0)", "equivalent_wavevectors": 6, "frequency_cm-1": 51, "speed_km_per_s": 7.4, "lifetime_ps": 17, "percent_of_heat": 8.8}, {"branch": 1, "at": "q = (1/11, 0, 1/11)", "equivalent_wavevectors": 12, "frequency_cm-1": 30, "speed_km_per_s": 3.4, "lifetime_ps": 22, "percent_of_heat": 3.9}, {"branch": 3, "at": "q = (1/11, 0, 1/11)", "equivalent_wavevectors": 12, "frequency_cm-1": 58, "speed_km_per_s": 6.6, "lifetime_ps": 5.1, "percent_of_heat": 3.5}, {"branch": 2, "at": "q = (1/11, 0, 1/11)", "equivalent_wavevectors": 12, "frequency_cm-1": 32, "speed_km_per_s": 3.9, "lifetime_ps": 14, "percent_of_heat": 3.2}, {"branch": 3, "at": "q = (0, 0, 1/11)", "equivalent_wavevectors": 2, "frequency_cm-1": 31, "speed_km_per_s": 5.0, "lifetime_ps": 29, "percent_of_heat": 2.2}, {"branch": 2, "at": "q = (1/11, 0, 0)", "equivalent_wavevectors": 6, "frequency_cm-1": 27, "speed_km_per_s": 4.0, "lifetime_ps": 15, "percent_of_heat": 2.2}, {"branch": 3, "at": "q = (1/11, 1/11, 0)", "equivalent_wavevectors": 6, "frequency_cm-1": 87, "speed_km_per_s": 7.0, "lifetime_ps": 5.4, "percent_of_heat": 1.9}, {"branch": 1, "at": "q = (1/11, 0, 0)", "equivalent_wavevectors": 6, "frequency_cm-1": 20, "speed_km_per_s": 2.8, "lifetime_ps": 23, "percent_of_heat": 1.8}], "heat_capacity_weighted_anharmonic_linewidth_percent_of_frequency": 3.8, "cubic_forces_at_classical_thermal_displacements_percent_of_harmonic": 20, "four_phonon_percent_of_heat_carrying_phonons_scattering": 8, "tunnelling_percent_of_conductivity": 12}, "structure": {"cell": {"a": 5.16, "c": 5.007}, "sites": [["Ca", "1a", 0, 0, 0], ["Ti", "1d", "1/3", "2/3", 0.5], ["Te", "1f", "2/3", "1/3", 0.5], ["O", "6l", 0.3758, 0.0061, 0.7131]], "relaxed_in": "r²SCAN", "starting_structure": "a calculated one, made by putting other elements into a structure from the Materials Project or the Crystallography Open Database and relaxing it with the learned potential PET-OMat"}, "ground_state": {"method": "r²SCAN", "program": "dft", "energy_above_hull_meV_per_atom": 0, "magnetic_order": "none"}, "notes_on_the_results": {"notes": ["The conductivity would be 8% higher without four-phonon scattering, and 1% higher in the relaxation-time approximation.", "Our own correction for the longest sound waves, which phono3py's mesh samples poorly, gives 10% of the conductivity.", "The grains' walls are taken to scatter every phonon. The conductivity in grains includes 0.43 W/(m K) of tunnelling, which was calculated again with the walls' scattering added to the modes' widths. The values by axis within one grain include tunnelling.", "Tunnelling isn't calculated again for the mean values without four-phonon scattering and with one isotope of each element, but is held at 0.42 W/(m K).", "By the fitted force constants, the lowest optical mode at Γ is 119 cm⁻¹, moving the atoms mostly along c, with 54% of its kinetic energy on Ti and 35% on Te; and the lowest mode of the waves that double the cell, at L, is 70 cm⁻¹, with 32% of its kinetic energy on Ca, 26% on Te, 22% on Ti and 20% on O. A mode can be low because its atoms are heavy, so these shares needn't show which atom is held most loosely.", "A separate calculation of its harmonic spectrum, by frozen waves, found no imaginary mode at its own wavevectors."]}, "run_times": {"this_property": ["Drawing of randomly displaced supercells: 2 s on 4 vCPUs (AMD EPYC).", "r²SCAN single point, 148 runs: from 8 s (27 atoms, 12 k-points) to 25 s (45 atoms, 2×2×2 k-mesh) on 4 vCPUs (AMD EPYC), summing to 37 min.", "r²SCAN single point, 14 runs (45 atoms, 12 k-points): 8 to 11 s each on 16 vCPUs (AMD EPYC), summing to 2.2 min.", "r²SCAN DFPT permittivity and Born charges with their ground state (9 atoms, 96 k-points, further k-points of its own for the field's response): 14 s on 4 vCPUs (AMD EPYC).", "phono3py and FourPhonon, phonon Boltzmann transport with three-phonon scattering and randomly sampled four-phonon processes, after a fit of force constants to given forces (9 atoms, 1,331 three-phonon q-points): 6.4 min on 16 vCPUs (AMD EPYC).", "Together these used 4.8 vCPU-hours."]}}